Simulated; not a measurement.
{"material": "amorphous SiO₂/largely crystalline HfO₂ with an oxide layer of 50% Ca and 50% Ga", "family": "dipole layers between amorphous silica and largely crystalline hafnia", "design": {"dopant": "Ca", "codopant": "Ga", "share": 50}, "added_cations_1e14_per_cm2": {"Ca": 3.63, "Ga": 3.63}, "method": "Learned potentials made this structure. NEP89 quenched the two films, and PET-MAD relaxed them, and then, with every mass set to 25 u, melted the middle of the stack at 5000 K, held it at 3200 K for 4.5 ps, cooled it to 1400 K in 9 ps and then to 100 K, and relaxed it. r²SCAN at 500 eV (PAW, Γ point, dipole correction) then relaxed it for up to 12 steps, towards 0.12 eV/Å. Atoms tagged 0 stayed where the potentials put them, and those tagged 2 moved as one body. The undoped stacks' and crystalline oxides' values were calculated beforehand in the DFT code, with the same PAW files. A threshold shift is the vacuum step of a blank, which is the same stack with a layer of HfO₂, less this stack's.", "check_against_measurements": "This method missed its check: for six elements, differences between mean shifts were 0.32 V off, where 0.25 was allowed and predicting no change gives 0.44. That supports a large change's direction, and not its size. The other quantities are unchecked. No measured shift was compared for Ca. No measured shift was compared for Ga.", "limits": "There is no silicon channel, gate metal or fixed charge, and the layer was put at the interface by hand. The potentials have no explicit long-range electrostatics. PET-MAD's energies favour large dipoles more than r²SCAN's do, so it probably exaggerates differences between layers. The slab's free faces can set its gap. The melt's height is fixed by an assumed volume for each oxide, which the added thickness mostly repeats.", "note": "This is one small glass. Its step scatters from glass to glass by 0.6 to 1.2 V, depending on the layer, so only the mean of many is a prediction. A state's shares are as the DFT code divides it among the atoms, and another division would give other shares.", "zero_of_the_shifts": "The blank only adds HfO₂ to HfO₂, which should shift nothing, yet its vacuum step lies 0.26 ± 0.05 V from that of the stack with no layer, for an unknown cause. So the zero of these shifts is unsure by about that much, and those from the blank were mostly more negative than the measured ones.", "threshold_shift_of_all_cells_V": {"mean": -0.454, "standard_error": 0.081, "cells": 127, "mean_from_the_stack_with_no_layer": -0.193}, "r2SCAN": {"vacuum_step_hafnia_less_silica_eV": 0.804, "slab_gap_eV": 3.141, "highest_filled_state_shares": {"O": 0.95, "Si": 0.0, "Hf": 0.05, "Ca": 0.0, "Ga": 0.0}, "lowest_empty_state_shares": {"O": 0.66, "Si": 0.15, "Hf": 0.08, "Ca": 0.06, "Ga": 0.04}, "threshold_shift_V": -2.143, "largest_force_left_eV_per_angstrom": 0.081, "dopants": {"Ca": {"effective_coordination_number": 4.67, "oxygen_bond_angstrom": 2.368, "share_of_its_oxygens_on_Si": 0.63, "share_of_its_oxygens_on_Hf": 0.26}, "Ga": {"effective_coordination_number": 4.02, "oxygen_bond_angstrom": 1.851, "share_of_its_oxygens_on_Si": 0.15, "share_of_its_oxygens_on_Hf": 0.69}}, "Si_O_Si_bridges": 44, "oxygens_on_one_Si": 8, "O_O_bonds": 0}, "structure_from_the_learned_potentials": {"cell_angstrom": [10.5, 10.5, 29.0], "elements": "O Si O O O O Si O O O Si O O O Si O O Si O Si O Si O O O Si O Si Si O Si Si O O O O Si O O O O O Si O O O O O Si Si Si Si O O O O O O O O Si O O Si Si Si O O Si O Si O Hf O O O Hf Hf Hf O O O Hf Hf O O O Hf Hf O O Hf O O O O Hf O O Hf Hf Hf O O O O O O Hf O Hf O O O O O Hf O Hf Hf O Hf O Hf O O O O O O Hf O Hf O O O O O Hf Hf O O O O Ca O Ca O Ga O O Ca O Ga O Ca O O Ga Ga O O", "tags": "101011110110010110111010100010111101110000100001001010100100000101101100222222211122122112121111122112221122211121212121212121212211221212111211111111111111111111", "positions_angstrom": [[0.18, 1.764, 12.926], [9.276, 6.598, 8.979], [1.11, 10.04, 10.228], [2.996, 5.014, 5.262], [8.687, 1.565, 11.204], [7.038, 7.813, 11.629], [2.106, 6.59, 11.06], [9.256, 9.139, 11.045], [1.563, 6.036, 6.993], [8.743, 6.225, 10.454], [0.344, 9.159, 11.37], [9.256, 2.443, 7.547], [2.486, 1.594, 8.987], [7.853, 9.776, 13.271], [8.118, 1.306, 7.436], [6.824, 10.345, 10.914], [4.552, 3.94, 12.317], [5.619, 5.34, 8.533], [3.201, 0.453, 11.4], [2.559, 0.267, 9.945], [10.05, 3.7, 11.364], [3.418, 9.474, 7.516], [0.937, 7.658, 11.582], [8.483, 7.932, 8.461], [6.854, 4.786, 18.676], [4.455, 5.193, 5.965], [5.246, 6.572, 5.603], [1.819, 4.564, 6.33], [0.681, 0.535, 13.812], [4.248, 5.209, 7.623], [3.424, 10.329, 12.954], [0.879, 3.928, 10.432], [2.535, 5.772, 12.482], [1.245, 5.467, 10.321], [0.328, 7.123, 8.926], [8.8, 6.546, 13.164], [7.804, 9.299, 11.767], [2.164, 3.356, 11.292], [0.644, 3.569, 8.834], [4.739, 2.2, 7.679], [10.146, 8.079, 6.552], [4.772, 8.794, 6.941], [7.91, 6.381, 11.829], [6.522, 4.073, 8.014], [7.016, 1.912, 6.402], [3.622, 9.763, 9.119], [6.17, 6.789, 8.061], [6.327, 2.609, 10.998], [5.922, 2.996, 6.923], [5.887, 7.631, 6.688], [7.285, 1.373, 10.444], [8.675, 8.676, 7.035], [1.638, 2.436, 16.497], [8.685, 10.321, 7.084], [0.039, 0.459, 15.257], [0.257, 4.085, 6.227], [2.465, 3.141, 6.851], [3.338, 7.224, 10.347], [2.119, 8.528, 7.37], [7.323, 1.287, 8.85], [10.026, 3.853, 7.68], [3.101, 0.407, 6.783], [5.366, 3.873, 5.663], [5.81, 4.15, 11.33], [0.922, 7.451, 7.432], [9.388, 2.548, 12.337], [6.941, 5.086, 12.027], [9.201, 5.213, 8.081], [2.922, 4.143, 12.534], [5.355, 5.072, 10.082], [3.167, 1.871, 7.531], [7.318, 8.254, 6.198], [9.861, 2.473, 22.208], [8.506, 9.476, 23.669], [3.255, 5.972, 23.678], [8.506, 5.972, 23.67], [9.874, 5.971, 22.201], [7.204, 4.22, 23.307], [9.873, 9.474, 22.2], [7.268, 2.388, 19.647], [2.349, 0.692, 13.938], [4.397, 9.512, 19.85], [1.959, 7.722, 23.308], [7.211, 7.723, 23.3], [7.314, 9.826, 19.108], [8.447, 0.736, 21.718], [6.056, 2.475, 23.736], [5.586, 3.018, 18.579], [6.142, 6.038, 17.22], [3.197, 4.215, 21.727], [9.401, 6.04, 19.766], [1.951, 0.724, 23.315], [6.762, 7.464, 18.551], [4.487, 2.384, 20.151], [4.852, 9.58, 17.06], [6.957, 0.392, 15.524], [2.987, 8.619, 17.317], [0.803, 2.473, 23.738], [5.726, 4.22, 21.923], [3.32, 5.617, 18.648], [0.154, 6.02, 17.952], [4.621, 5.973, 22.206], [0.478, 4.22, 21.925], [6.066, 5.978, 23.728], [0.476, 9.681, 12.92], [1.738, 1.908, 19.573], [3.21, 7.725, 21.724], [5.725, 0.727, 21.924], [4.609, 2.474, 22.215], [9.559, 4.045, 17.868], [0.685, 2.657, 18.191], [4.619, 4.519, 17.524], [6.067, 9.471, 23.73], [6.614, 2.319, 17.053], [5.736, 7.724, 21.912], [8.366, 2.859, 13.531], [7.204, 0.726, 23.307], [4.305, 1.482, 17.907], [4.621, 9.474, 22.208], [8.604, 0.809, 19.594], [3.247, 2.476, 23.696], [8.515, 8.013, 19.552], [8.448, 4.214, 21.719], [8.454, 4.088, 19.625], [0.814, 5.976, 23.732], [9.636, 9.576, 20.126], [3.255, 9.476, 23.68], [1.893, 7.092, 18.24], [0.477, 0.727, 21.924], [3.196, 0.736, 21.729], [0.083, 9.697, 16.856], [7.54, 5.182, 15.983], [1.953, 4.22, 23.314], [8.498, 2.475, 23.687], [4.442, 5.913, 20.1], [0.488, 7.723, 21.915], [9.791, 7.994, 17.994], [8.461, 7.725, 21.714], [3.315, 0.82, 19.549], [8.643, 6.648, 15.163], [9.762, 2.524, 20.035], [0.813, 9.47, 23.731], [10.379, 6.069, 15.98], [1.865, 10.034, 18.12], [4.747, 8.641, 11.148], [4.987, 10.431, 13.089], [8.393, 2.947, 15.954], [1.517, 4.571, 18.526], [2.87, 2.365, 15.207], [1.678, 8.692, 15.868], [9.253, 8.634, 15.526], [6.311, 1.527, 13.632], [9.777, 0.887, 17.86], [5.417, 0.892, 16.486], [4.571, 1.842, 15.126], [1.51, 7.561, 13.93], [6.857, 7.609, 15.58], [2.512, 3.656, 13.981], [7.532, 9.284, 15.058], [5.706, 9.049, 18.655], [3.083, 8.763, 12.93], [4.301, 6.998, 17.38]]}, "structure_after_r2SCAN": {"cell_angstrom": [10.5, 10.5, 29.0], "elements": "O Si O O O O Si O O O Si O O O Si O O Si O Si O Si O O O Si O Si Si O Si Si O O O O Si O O O O O Si O O O O O Si Si Si Si O O O O O O O O Si O O Si Si Si O O Si O Si O Hf O O O Hf Hf Hf O O O Hf Hf O O O Hf Hf O O Hf O O O O Hf O O Hf Hf Hf O O O O O O Hf O Hf O O O O O Hf O Hf Hf O Hf O Hf O O O O O O Hf O Hf O O O O O Hf Hf O O O O Ca O Ca O Ga O O Ca O Ga O Ca O O Ga Ga O O", "tags": "101011110110010110111010100010111101110000100001001010100100000101101100222222211122122112121111122112221122211121212121212121212211221212111211111111111111111111", "positions_angstrom": [[0.49, 1.726, 12.665], [9.276, 6.598, 8.979], [1.221, 10.054, 10.271], [2.996, 5.014, 5.262], [8.924, 1.667, 11.059], [7.211, 7.849, 11.697], [2.348, 6.605, 11.028], [9.468, 9.067, 11.097], [1.563, 6.036, 6.993], [8.783, 6.202, 10.443], [0.549, 9.133, 11.429], [9.256, 2.443, 7.547], [2.486, 1.594, 8.987], [8.126, 9.872, 13.266], [8.118, 1.306, 7.436], [7.099, 10.358, 10.91], [4.717, 3.923, 12.294], [5.619, 5.34, 8.533], [3.375, 0.547, 11.347], [2.637, 0.296, 9.963], [10.28, 3.831, 11.356], [3.418, 9.474, 7.516], [1.187, 7.651, 11.583], [8.483, 7.932, 8.461], [7.499, 5.134, 18.604], [4.455, 5.193, 5.965], [5.246, 6.572, 5.603], [1.819, 4.564, 6.33], [0.998, 0.624, 13.714], [4.248, 5.209, 7.623], [3.715, 10.41, 12.866], [1.067, 4.004, 10.37], [2.746, 5.767, 12.426], [1.54, 5.51, 10.172], [0.328, 7.123, 8.926], [9.054, 6.58, 13.108], [8.026, 9.309, 11.803], [2.358, 3.397, 11.194], [0.644, 3.569, 8.834], [4.739, 2.2, 7.679], [10.146, 8.079, 6.552], [4.772, 8.794, 6.941], [8.057, 6.4, 11.872], [6.522, 4.073, 8.014], [7.016, 1.912, 6.402], [3.622, 9.763, 9.119], [6.17, 6.789, 8.061], [6.534, 2.638, 11.018], [5.922, 2.996, 6.923], [5.887, 7.631, 6.688], [7.469, 1.401, 10.44], [8.675, 8.676, 7.035], [2.129, 2.512, 16.439], [8.685, 10.321, 7.084], [0.368, 0.725, 15.159], [0.257, 4.085, 6.227], [2.465, 3.141, 6.851], [3.584, 7.24, 10.313], [2.119, 8.528, 7.37], [7.323, 1.287, 8.85], [10.026, 3.853, 7.68], [3.101, 0.407, 6.783], [5.366, 3.873, 5.663], [5.981, 4.166, 11.346], [0.922, 7.451, 7.432], [9.679, 2.58, 12.229], [7.069, 5.124, 12.078], [9.201, 5.213, 8.081], [3.1, 4.14, 12.47], [5.489, 5.073, 10.093], [3.167, 1.871, 7.531], [7.318, 8.254, 6.198], [10.582, 2.864, 22.095], [9.227, 9.868, 23.556], [3.976, 6.364, 23.566], [9.226, 6.363, 23.557], [10.594, 6.363, 22.088], [7.925, 4.611, 23.194], [10.594, 9.865, 22.087], [7.945, 2.738, 19.459], [2.665, 0.763, 13.858], [5.096, 9.918, 19.784], [2.68, 8.113, 23.195], [7.932, 8.114, 23.187], [7.984, 10.171, 18.989], [9.168, 1.128, 21.605], [6.777, 2.866, 23.623], [6.242, 3.382, 18.449], [6.751, 6.381, 17.165], [3.918, 4.606, 21.614], [10.095, 6.399, 19.639], [2.672, 1.116, 23.202], [7.417, 7.811, 18.48], [5.178, 2.755, 20.035], [5.425, 9.902, 17.02], [7.486, 0.593, 15.518], [3.57, 8.947, 17.239], [1.524, 2.864, 23.625], [6.447, 4.611, 21.81], [3.968, 5.97, 18.581], [0.796, 6.332, 17.818], [5.342, 6.364, 22.093], [1.198, 4.611, 21.812], [6.786, 6.369, 23.615], [0.757, 9.688, 12.952], [2.402, 2.279, 19.502], [3.931, 8.116, 21.611], [6.446, 1.118, 21.811], [5.33, 2.865, 22.102], [10.203, 4.407, 17.764], [1.302, 2.99, 18.141], [5.245, 4.879, 17.428], [6.788, 9.862, 23.617], [7.139, 2.661, 16.853], [6.457, 8.116, 21.799], [8.725, 2.865, 13.466], [7.925, 1.117, 23.194], [4.884, 1.865, 17.81], [5.342, 9.866, 22.095], [9.253, 1.16, 19.509], [3.968, 2.867, 23.583], [9.189, 8.371, 19.462], [9.169, 4.605, 21.606], [9.111, 4.457, 19.522], [1.535, 6.367, 23.619], [10.317, 9.934, 19.995], [3.976, 9.867, 23.567], [2.51, 7.418, 18.168], [1.198, 1.118, 21.812], [3.917, 1.128, 21.616], [0.679, 10.025, 16.822], [8.183, 5.409, 15.98], [2.674, 4.611, 23.202], [9.219, 2.866, 23.574], [5.168, 6.293, 19.965], [1.209, 8.115, 21.802], [10.428, 8.323, 17.865], [9.182, 8.116, 21.601], [3.981, 1.204, 19.485], [9.184, 6.837, 15.095], [10.427, 2.891, 19.924], [1.534, 9.861, 23.618], [11.032, 6.401, 15.804], [2.427, 10.332, 18.043], [4.98, 8.678, 11.111], [5.279, 10.534, 12.93], [9.014, 3.073, 15.87], [2.187, 4.886, 18.305], [3.296, 2.416, 15.118], [2.246, 9.025, 15.788], [9.791, 8.832, 15.435], [6.734, 1.517, 13.591], [10.376, 1.248, 17.761], [5.953, 1.194, 16.435], [5.002, 1.934, 14.998], [1.888, 7.668, 14.031], [7.401, 7.797, 15.589], [2.684, 3.628, 13.903], [8.072, 9.478, 15.113], [6.356, 9.38, 18.58], [3.387, 8.838, 12.834], [4.909, 7.344, 17.3]]}, "run_times": ["melt and quench of 2 cells with the learned potential PET-MAD, 64 runs (162 atoms): 1,924 to 5,153 s each on 4 vCPUs (AMD EPYC, Intel Xeon).", "r²SCAN relaxation, 127 runs (162 atoms): 104 to 951 s each on 16 vCPUs (AMD EPYC, Intel Xeon).", "HSE06 single point, 4 runs (162 atoms): 453 to 1,264 s each on 16 vCPUs (AMD EPYC, Intel Xeon)."]}